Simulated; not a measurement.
{"material": "amorphous Si₅₅Ca₂₇Zr₁₈ oxide", "family": "silicate glasses and oxynitrides", "design": {"base": "Si", "second": "Zr", "second_percent": 18, "third": "Ca", "third_percent": 27, "fourth": null, "fourth_percent": 0, "nitrogen": 0}, "nominal_atomic_percent": {"Ca": 9.89, "O": 63.37, "Si": 20.15, "Zr": 6.59}, "method": "One cell of this glass, which learned potentials quenched from the melt and DFT then relaxed. One cell's values scatter about the glass's. Springs kept the hot anions from pairing. So fast a quench leaves more disorder than a real glass has, and the composition may really crystallise or unmix. VASP then calculated the cells in r²SCAN+rVV10 at one k-point, without spin. A cell counts as relaxed if no force is over 0.15 eV/Å. A learned potential proposes how the ions follow a strain or a field, and directions in which it slides are pinned. That can leave one cell's modulus a fifth too high. The moduli are Voigt's averages, an upper bound. Neighbours are counted within 1.32 times the cation's usual distance to its three nearest anions, and their means are over the cations. The mean bond length averages each kind of bond's median. The formation energy is from the elements' crystals and molecules, whose runs had their own cutoff and k-meshes, with no correction. The electrons' responses are plain r²SCAN's. The spectrum is of independent electrons on a finer mesh, with the empty bands raised by HSE06's shift. Tauc's line is fitted where α is 30,000 to 200,000 per cm, and no gap is given where it ends well below the cells' lowest transitions. The index is at 633 nm, from ε∞ in a finite field, with that spectrum's dispersion.", "check_against_measurements": {"summary": "Against measurements on dense films and bulk glasses of oxides and oxynitrides, this method's mean error, and its root-mean-square error in a change, were: density 1% low and 5% (45 cases); Young's modulus 18% low and 21% (29 cases); index 1% high and 3% (34 cases); dielectric constant κ 3% low and 37% (76 cases); Tauc gap 13% low and 23% (31 cases, and 1 with no value). Over amorphous materials of all sorts, they were 1% high and 2% for 50 bond lengths, and 1% high and 13% for 53 coordination numbers. No formation energy or thermal conductivity was compared.", "properties": {"density": {"bar": "met", "least_change_taken_as_resolved": "12%"}, "Young's modulus": {"bar": "missed, with an error in a change of 21% (23% among films), against a bar of 11% and 64% for predicting no change", "least_change_taken_as_resolved": "26%"}, "refractive index": {"bar": "missed, with an error in a change of 4.1% among films, against a bar of 3.5% and 19% for predicting no change", "least_change_taken_as_resolved": "7%"}, "dielectric constant κ": {"bar": "missed, with an error in a change of 37% (45% among films), against a bar of 15% and 90% for predicting no change", "least_change_taken_as_resolved": "57%"}, "Tauc gap": {"bar": "missed, with an error in a change of 23%, against a bar of 9% and 39% for predicting no change", "least_change_taken_as_resolved": "26%"}, "mean bond length": {"bar": "missed, with an error in a change of 2.7% among films, against a bar of 2% and 22% for predicting no change", "least_change_taken_as_resolved": "4%"}, "mean coordination number": {"bar": "missed, with an error in a change of 13% (15% among films), against a bar of 10% and 69% for predicting no change", "least_change_taken_as_resolved": "17%"}}}, "atoms_in_the_cell": {"Ca": 10, "O": 64, "Si": 20, "Zr": 7}, "density_g_per_cm3": 3.212, "youngs_modulus_gpa": 76.814, "mean_coordination": 5.054, "mean_bond_length_angstrom": 2.02, "formation_energy_ev_per_atom": -3.235, "static_dielectric_constant": 9.597, "refractive_index": 1.707, "tauc_gap_ev": 5.874, "bulk_modulus_gpa": 55.58, "shear_modulus_gpa": 30.25, "electronic_dielectric_constant": 2.856, "hse06_gap_between_levels_at_gamma_ev": 5.355, "failures": [], "structure_from_the_learned_potential": {"cubic_cell_side_angstrom": 11.082, "positions_angstrom": {"Ca": [[5.366, 10.017, 4.063], [9.25, 6.047, 10.674], [10.197, 3.6, 7.937], [10.523, 10.949, 9.212], [2.108, 9.513, 7.307], [6.624, 3.995, 8.681], [1.488, 5.928, 2.186], [3.812, 3.28, 0.174], [4.541, 2.925, 6.227], [8.794, 1.63, 2.98]], "O": [[1.092, 7.278, 0.265], [10.686, 4.902, 1.343], [6.662, 11.029, 6.371], [10.635, 2.244, 9.803], [4.17, 10.103, 6.206], [0.025, 6.725, 6.457], [7.915, 5.366, 1.352], [1.111, 8.647, 2.398], [4.801, 0.551, 8.2], [10.055, 8.343, 4.665], [5.785, 5.039, 5.75], [0.034, 1.529, 5.547], [1.55, 8.297, 4.917], [5.839, 2.911, 4.35], [8.9, 3.919, 3.621], [0.984, 10.705, 4.083], [3.69, 6.625, 9.195], [8.379, 1.028, 10.191], [0.076, 6.181, 3.895], [1.216, 7.73, 8.593], [8.122, 9.853, 0.547], [5.527, 2.436, 9.959], [9.55, 7.366, 8.584], [5.825, 9.146, 8.11], [0.178, 5.467, 8.837], [1.448, 1.227, 0.439], [9.285, 10.803, 5.024], [8.32, 9.856, 9.035], [9.066, 1.052, 7.238], [3.401, 6.791, 3.108], [5.189, 7.707, 1.118], [5.943, 6.35, 8.274], [7.658, 8.935, 3.994], [10.718, 9.505, 0.316], [6.62, 2.461, 7.084], [8.577, 3.787, 9.815], [5.841, 4.937, 10.967], [2.003, 3.674, 2.219], [3.748, 0.796, 10.648], [9.543, 10.065, 2.613], [3.449, 5.894, 0.632], [11.046, 10.388, 7.061], [4.213, 4.349, 7.966], [6.354, 0.731, 2.903], [0.074, 1.861, 2.876], [7.928, 6.2, 4.237], [4.163, 2.421, 2.456], [3.363, 9.749, 3.376], [6.1, 10.858, 10.339], [5.403, 5.378, 2.406], [2.277, 9.753, 0.295], [7.704, 7.777, 6.319], [7.328, 7.336, 10.165], [2.333, 1.917, 4.302], [8.51, 4.432, 6.878], [3.653, 6.639, 6.587], [1.72, 4.144, 10.672], [5.649, 7.621, 4.544], [1.705, 10.935, 9.159], [3.377, 4.234, 4.448], [9.379, 7.58, 1.552], [9.476, 2.477, 0.968], [8.124, 1.994, 5.108], [6.544, 3.095, 1.764]], "Si": [[6.5, 4.666, 1.378], [5.748, 2.191, 2.926], [1.072, 8.823, 0.784], [9.156, 2.434, 10.472], [0.194, 7.356, 4.989], [2.257, 0.145, 10.627], [9.166, 9.516, 4.088], [4.344, 6.544, 1.843], [9.381, 9.145, 1.257], [7.569, 1.329, 6.456], [11.007, 6.92, 8.064], [10.197, 0.346, 6.223], [5.108, 0.928, 9.758], [0.855, 1.242, 4.13], [1.884, 9.395, 3.669], [4.403, 5.932, 7.832], [7.237, 7.541, 4.812], [2.967, 3.102, 3.374], [5.347, 10.415, 7.23], [7.681, 10.644, 10.293]], "Zr": [[0.448, 2.914, 0.945], [9.395, 5.599, 2.789], [5.459, 6.848, 10.39], [7.577, 8.075, 8.252], [1.888, 6.009, 10.006], [7.58, 4.074, 5.237], [4.381, 6.045, 4.838]]}}, "structure_relaxed_by_dft": {"cubic_cell_side_angstrom": 11.071, "positions_angstrom": {"Ca": [[5.36, 10.0, 4.028], [9.263, 6.042, 10.669], [10.183, 3.597, 7.937], [10.511, 10.944, 9.206], [2.117, 9.497, 7.3], [6.618, 4.007, 8.693], [1.48, 5.925, 2.167], [3.813, 3.288, 0.166], [4.531, 2.936, 6.247], [8.775, 1.619, 2.978]], "O": [[1.06, 7.256, 0.245], [10.669, 4.892, 1.337], [6.672, 11.012, 6.39], [10.616, 2.239, 9.79], [4.176, 10.091, 6.188], [0.032, 6.722, 6.449], [7.907, 5.367, 1.348], [1.109, 8.624, 2.384], [4.793, 0.546, 8.193], [10.05, 8.326, 4.644], [5.769, 5.04, 5.759], [0.044, 1.505, 5.548], [1.561, 8.276, 4.9], [5.825, 2.917, 4.355], [8.872, 3.898, 3.601], [0.992, 10.679, 4.075], [3.708, 6.634, 9.197], [8.353, 1.035, 10.166], [0.083, 6.151, 3.894], [1.238, 7.716, 8.582], [8.112, 9.845, 0.543], [5.53, 2.44, 9.952], [9.554, 7.375, 8.579], [5.811, 9.126, 8.121], [0.175, 5.459, 8.827], [1.427, 1.204, 0.443], [9.268, 10.783, 5.025], [8.306, 9.851, 9.017], [9.064, 1.054, 7.241], [3.379, 6.786, 3.115], [5.199, 7.711, 1.142], [5.959, 6.346, 8.267], [7.653, 8.922, 3.964], [10.709, 9.5, 0.302], [6.615, 2.469, 7.084], [8.569, 3.796, 9.811], [5.816, 4.959, 10.955], [1.995, 3.675, 2.221], [3.737, 0.808, 10.634], [9.545, 10.065, 2.605], [3.426, 5.917, 0.64], [11.026, 10.353, 7.064], [4.203, 4.355, 7.987], [6.359, 0.736, 2.907], [0.066, 1.855, 2.88], [7.91, 6.186, 4.231], [4.158, 2.425, 2.457], [3.368, 9.728, 3.343], [6.084, 10.845, 10.337], [5.39, 5.38, 2.408], [2.288, 9.722, 0.28], [7.698, 7.796, 6.298], [7.341, 7.324, 10.156], [2.332, 1.906, 4.298], [8.513, 4.438, 6.862], [3.647, 6.647, 6.594], [1.718, 4.131, 10.661], [5.636, 7.615, 4.527], [1.704, 10.919, 9.142], [3.371, 4.227, 4.459], [9.379, 7.575, 1.559], [9.459, 2.463, 0.971], [8.12, 1.992, 5.11], [6.528, 3.104, 1.759]], "Si": [[6.485, 4.675, 1.369], [5.744, 2.198, 2.927], [1.069, 8.801, 0.768], [9.138, 2.433, 10.463], [0.201, 7.339, 4.976], [2.253, 0.137, 10.617], [9.162, 9.504, 4.073], [4.331, 6.552, 1.852], [9.375, 9.14, 1.251], [7.565, 1.332, 6.462], [11.006, 6.916, 8.057], [10.184, 0.33, 6.225], [5.101, 0.931, 9.75], [0.855, 1.226, 4.124], [1.891, 9.37, 3.651], [4.414, 5.939, 7.832], [7.226, 7.537, 4.795], [2.96, 3.102, 3.375], [5.346, 10.395, 7.226], [7.667, 10.635, 10.279]], "Zr": [[0.443, 2.903, 0.949], [9.381, 5.58, 2.787], [5.461, 6.897, 10.388], [7.58, 8.063, 8.238], [1.904, 5.994, 9.989], [7.565, 4.072, 5.235], [4.362, 6.049, 4.841]]}}, "run_times": ["melt and quench on the learned potential PET-MAD-S 1.6 (with VASP's single points, to correct its pressure), 6 runs (98 to 101 atoms): 4,847 to 8,104 s each on 4 vCPUs (AMD EPYC, Intel Xeon).", "r²SCAN+rVV10 relaxation in VASP, 6 runs (98 to 101 atoms): 480 to 1,494 s each on 16 vCPUs (AMD EPYC, Intel Xeon).", "r²SCAN response to a field in VASP, 4 runs (98 to 101 atoms): 1,104 to 2,788 s each on 16 vCPUs (AMD EPYC, Intel Xeon).", "r²SCAN+rVV10 force constants in VASP, 4 runs (98 to 101 atoms): 442 to 859 s each on 16 vCPUs (AMD EPYC, Intel Xeon).", "r²SCAN+rVV10 elastic constants in VASP, 6 runs (98 to 101 atoms): 809 to 1,252 s each on 16 vCPUs (AMD EPYC).", "HSE06 levels in VASP, 4 runs (98 to 101 atoms): 145 to 396 s each on 16 vCPUs (AMD EPYC).", "r²SCAN optical spectrum in VASP, 4 runs (98 to 101 atoms): 605 to 781 s each on 16 vCPUs (AMD EPYC, Intel Xeon)."]}